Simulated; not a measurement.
{"fragment": "Hf(CH3)(NH2)Cp2", "formula": "HfC11H15N", "abbreviations": {"Cp": "cyclopentadienyl, C5H5"}, "face": "HfN(100)", "about": "Part of a network of reactions for the thermal atomic layer deposition of HfN on itself. The slab was cut from the crystal at rev-vdW-DF2's lattice (a = 4.529 Å), and is 6.9 Å thick, with its lowest 50% of atoms held and Hf and N outermost. In rev-vdW-DF2 it had the lowest surface energy of 6 endings with the film's own formula, of 6 low-index faces that aren't polar, each in its smallest cell. In rev-vdW-DF2's tests of this slab with Cl, CO and an adatom, a finer k-mesh than the energies' moved an energy of adsorption by up to 0.02 eV (1.1%), a wider cell (where the site was the same) by 0.01 eV (0.6%), and more held layers by 0.07 eV (3.0%), where the percentages are of those energies' mean size. Its low work function can bring the program's warning of density in the vacuum, but 7.5 Å more vacuum moved the energies of NH₃, NH₂ and Br by at most 0.001 eV (0.1% of their binding). Vibrations are taken on a rigid slab, so by the reduced mass the stretch of a bond to one of its N, other than H's, can be a quarter or more too low.", "method": "Plane-wave PAW DFT. rev-vdW-DF2 made the structures and vibrations, from starts that learned potentials proposed, and r²SCAN+rVV10, optB88-vdW and RPBE are single points on those structures. optB88-vdW is close kin to rev-vdW-DF2, so their agreement shows little, and RPBE has no dispersion, so it binds large fragments too weakly. A star marks what is adsorbed. Each fragment is alone in its cell on a clean face, where a film that grows is crowded and rough. Energies are electronic, with no zero-point energy unless they say so. The slab is Hf60N60, with its lowest 60 atoms held, in a cell of 1.54 nm² by 27.5 Å, with a dipole correction. Its k-mesh is 2×2 shifted for structures and 3×3 shifted for energies, which are extrapolated from a Gaussian smearing of 0.2 eV. Each energy had a search for lower electronic states. rev-vdW-DF2's also tested for a magnet, and the other methods have spin only where it found one. Free molecules and solids were relaxed in rev-vdW-DF2 too, in cells and meshes of their own, and each method has one cutoff for them and the slab. Atoms count as bonded within 1.22 times the sum of their covalent radii plus 0.1 Å, and hollows of different stacking aren't told apart. Wavenumbers are with the slab held still, so by the reduced mass the stretch of a bond to one of its atoms is too low, by up to about half where that atom is much the lighter.", "search": "The learned potential PET-MAD relaxed 112 starts, which were made by docking it at random sites. It then tried 96 changes to the lowest. Another learned potential relaxed 144 more starts. DFT relaxed 4 of the proposed structures.", "known_errors": ["Against 9 binding energies of H, O and small molecules on Ru, Rh and Ir, derived from measurements, the mean absolute error was 0.33 eV (29% of the mean size) in rev-vdW-DF2, 0.49 (43%) in r²SCAN+rVV10, 0.33 (29%) in optB88-vdW and 0.29 (25%) in RPBE. In rev-vdW-DF2, all of them were too strong. RPBE's error is mostly that of NH₃ and two alkanes, which it binds too weakly or not at all. In rev-vdW-DF2, 7 differences between them of over 0.2 eV (0.61 on average) were 25% off, and 100% had the right sign. So rev-vdW-DF2 missed our pass mark (0.2 eV and 25%, with differences under 50% off and 85% right in sign). Trends between faces are barely tested. No measured case had a halogen, a precursor or a large ligand, or was on Mo or a compound.", "In all 26 whole reactions that were checked against tabulated enthalpies (of metal halides, carbonyls and RuO₄), all four methods put the way from the gaseous precursor to the film too far uphill, by a mean 1.6 to 1.9 eV a molecule (47% to 57% of the mean size). Their spread doesn't show this error, and how it's shared among the steps is unknown.", "A random 75 early fragments were searched again, about three times as hard and from another seed. In rev-vdW-DF2 that found a state over 0.1 eV lower (3% of a mean formation energy) in 6 of them, by at most 0.8 eV. The larger ones among them had had about 50 to 65 starts on PET-MAD, where later ones have 112."], "first_starts_that_became_something_else_on_PET-MAD": {"Hf(NH2)Cp2* + CH3*": 1}, "formation_energy_eV": {"reaction": "Hf(solid) + 11 CH4(g) + NH3(g) → Hf(CH3)(NH2)Cp2* + 16 H2(g)", "rev-vdW-DF2": 7.58, "r²SCAN+rVV10": 8.31, "optB88-vdW": 7.18, "RPBE": 11.67, "range": "4.49 eV, 52% of their mean size (1.13 eV without RPBE)", "signs": "agree"}, "in_rev-vdW-DF2": {"bonded": "Hf to 4 Hf and 1 N; C to 1 Hf (×3); H to 1 Hf; N to 1 Hf", "bonds_to_the_slab_Å": {"Hf1–N(s)": [2.25], "Hf1–Hf(s)": [3.19, 3.19, 3.3, 3.39], "C2–Hf(s)": [2.38], "C10–Hf(s)": [2.65], "C20–Hf(s)": [2.71], "H21–Hf(s)": [2.31], "N26–Hf(s)": [2.24]}, "own_bonds_Å": {"Hf1–C2": 2.48, "Hf1–H3": 2.34, "Hf1–C8": 2.49, "C6–C8": 1.42, "Hf1–C10": 2.83, "C8–C10": 1.47, "C10–C12": 1.44, "C6–C14": 1.4, "C12–C14": 1.4, "Hf1–C16": 2.58, "Hf1–C18": 2.54, "C16–C18": 1.41, "Hf1–C20": 2.48, "C18–C20": 1.43, "Hf1–C22": 2.52, "C20–C22": 1.43, "Hf1–C24": 2.58, "C16–C24": 1.42, "C22–C24": 1.41, "Hf1–N26": 2.27}, "bader_charge_e": -0.77, "bader_charges_e": {"Hf1": 1.9, "C2": -0.61, "C6": -0.06, "C8": -0.24, "C10": -0.33, "C12": -0.09, "C14": -0.04, "C16": -0.12, "C18": -0.14, "C20": -0.31, "C22": -0.13, "C24": -0.13, "N26": -1.3}, "work_function_eV": {"clean": 2.87, "with_it": 2.87}, "d_band_centre_of_the_bonded_atoms_when_clean_eV": 1.44, "largest_move_of_a_slab_atom_Å": 0.15, "wavenumbers_cm-1": "49 58 67 78 92 113 126 134 144 169 180 203 217 227 236 268 276 300 322 381 396 425 452 514 563 588 591 594 598 661 681 697 702 717 754 787 790 815 819 829 837 852 869 885 951 966 975 981 1009 1037 1040 1052 1058 1093 1120 1181 1213 1232 1286 1331 1351 1352 1361 1377 1413 1417 1420 1421 1498 2884 2925 2927 2944 2961 3032 3084 3100 3113 3117 3128 3137 3147 3338 3426", "poses_and_their_eV_above_it_on_the_structures_mesh": [["Hf to 4 Hf and 1 N; C to 1 Hf (×3); H to 1 Hf; N to 1 Hf", 0.0], ["Hf to 4 Hf and 1 N; C to 1 Hf (×3); C to 2 Hf; H to 1 Hf; N to 1 Hf", 0.05], ["C to 1 Hf; N to 1 Hf", 0.74]], "structure_Å": "Hf1 0.00 0.00 2.31; C2 1.68 1.82 2.37; H3 1.56 1.38 3.37; H4 1.46 2.89 2.52; H5 2.77 1.71 2.21; C6 2.53 -0.41 4.60; H7 2.30 0.04 5.57; C8 1.61 -1.16 3.82; H9 0.78 -1.72 4.26; C10 2.32 -1.59 2.61; H11 2.11 -2.58 2.17; C12 3.67 -1.11 2.76; H13 4.52 -1.45 2.16; C14 3.76 -0.36 3.94; H15 4.65 0.17 4.29; C16 -1.45 0.00 4.45; H17 -1.34 -0.81 5.17; C18 -2.32 0.02 3.34; H19 -3.02 -0.76 3.04; C20 -2.12 1.25 2.63; H21 -2.85 1.69 1.93; C22 -1.14 1.99 3.35; H23 -0.77 2.98 3.07; C24 -0.72 1.23 4.46; H25 0.04 1.51 5.18; N26 -0.72 -2.14 2.22; H27 -0.02 -2.87 2.40; H28 -1.52 -2.37 2.82; Hf(s) 1.27 1.81 0.01; Hf(s) 2.10 -1.31 -0.01; Hf(s) -1.86 1.04 -0.06; Hf(s) -1.08 -2.10 0.00; N(s) 0.12 -0.15 0.07"}, "run_times": ["a search for a fragment's poses with the learned potential PET-MAD (148 atoms): 2,033 s on 16 vCPUs (Intel Xeon).", "relaxations with a learned potential, and not DFT (148 atoms): 46 s on one shared H100.", "rev-vdW-DF2 relaxation of a slab, 5 runs (120 to 148 atoms): 125 to 2,539 s each on 16 vCPUs (AMD EPYC).", "a run of the DFT code that needed more memory, 3 runs (120 to 148 atoms): 204 to 395 s each on 16 vCPUs (AMD EPYC, Intel Xeon).", "rev-vdW-DF2 single point on a slab, with a search for lower electronic states, 3 runs (120 to 148 atoms): 959 to 1,256 s each on 32 vCPUs (AMD EPYC, Intel Xeon).", "r²SCAN+rVV10 single point on a slab, with a search for lower electronic states, 2 runs (120 to 148 atoms): 634 to 994 s each on 16 vCPUs (AMD EPYC, Intel Xeon).", "optB88-vdW single point on a slab, with a search for lower electronic states, 2 runs (120 to 148 atoms): 323 to 461 s each on 16 vCPUs (Intel Xeon).", "RPBE single point on a slab, with a search for lower electronic states, 2 runs (120 to 148 atoms): 226 to 635 s each on 16 vCPUs (Intel Xeon).", "rev-vdW-DF2 single point on a slab, with a search for lower electronic states (120 atoms): 122 s on 16 vCPUs (AMD EPYC).", "rev-vdW-DF2 force constants of an adsorbate by finite differences in the DFT code, 5 runs (148 atoms): 2,022 to 5,413 s each on 16 vCPUs (AMD EPYC, Intel Xeon)."]}